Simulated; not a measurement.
{"formula": "RuGe", "space_group": "P2_13", "property": "point defect", "of": {"defect": "In on Ge's site"}, "method": {"name": "DD-RSH-CAM supercell at one k-point, with the atoms held where r²SCAN left them after a search in PBEsol, and corrected for its size", "program": "VASP 6.6.1, with our DFT code for the band gap and the permittivities, and pydefect 0.10.1 for the correction", "known_error": "Four deep acceptors' levels were 0.4 to 1.2 eV deeper than measured."}, "notes": ["Those differ slightly, which adds to the error of any difference between the runs, and can by itself fail a check.", "This method can miss carriers that trap themselves on low-spin Co in its oxides, so it may miss one on Ru here, and a shallow level may in truth be deep.", "Only the nearest neighbours are listed, so longer bonds may be left out.", "A shallow level's depth isn't the hybrid's own, since the model takes its mass and permittivity from the study in r²SCAN.", "The remaining notes are on the crystal's structure and ground state.", "In an intermetallic compound, boride, carbide or silicide of a transition metal, the gap in r²SCAN can be too wide as well as too narrow."], "caution": "Some of these results are doubtful; see the notes after them.", "values": {"host_band_gap_eV": 0.35, "stable_charges": [0, -1], "transition_levels": [{"charges": "0/-1", "above_valence_band_eV": 0.0, "below_conduction_band_eV": 0.35, "kind": "shallow acceptor"}]}, "structure": {"cell": {"a": 4.854}, "sites": [["Ru", "4a", 0.3727, 0.3727, 0.3727], ["Ge", "4a", 0.6639, 0.6639, 0.6639]], "relaxed_in": "r²SCAN", "starting_structure": "a calculated one from the Materials Project"}, "ground_state": {"method": "r²SCAN", "program": "our DFT code", "energy_above_hull_meV_per_atom": 7, "magnetic_order": "none"}, "notes_on_the_results": {"notes": ["Charges from +1 to −1 were calculated, in a supercell of 64 atoms whose images lie 9.7 Å apart. There, at one mean-value k-point, away from Γ, VASP relaxed six defect structures with PBEsol, and then, with r²SCAN, the best at each charge that the defect held. A relaxation stops, often at its first step in the second functional, once it is predicted to gain under 4 meV more in the first or 8 meV in the second, and that gain is counted. One that runs out of steps may have up to 50 meV left. The size correction (after Kumagai and Oba) uses a static permittivity of 54, from our DFT code's perturbation theory with r²SCAN. That functional gives this crystal a direct gap of only 0.29 eV, so the permittivity is a rough one, from a coarse k-mesh that avoids the points of high symmetry.", "VASP then ran DD-RSH-CAM on two of the defect's structures and on the perfect cell, with the atoms held. Those are the states that were stable in r²SCAN or might become so, and the hybrid hasn't tested any other charge. The valence-band top is the perfect cell's highest level, moved by r²SCAN's step from its k-point to the true top, and the gap of 0.4 eV is DD-RSH-CAM's by our DFT code. DD-RSH-CAM's share of exact exchange falls from 100% at short range to 2% at long range, which is the inverse of the crystal's electronic permittivity, and is half way between at 0.3 Å. Where a band edge is made of d levels whose shell isn't full, DD-RSH-CAM's gap can be far too wide: by 1 to 3 eV in the monoxides from MnO to NiO (Liu et al., 2020, J. Phys.: Condens. Matter 32, 015502). In our tests it is 0.7 eV too wide in TiO₂, whose shell is empty, and in LiCoO₂, whose cobalt has no moment, it is 6.5 eV where HSE06 gives 4.2.", "As the Fermi level rises through the gap, the defect's charge goes from 0 to −1. (0/−1) is shallow: no deeper state of its hole was found, and a hydrogen-like model with a calculated band mass of 1.7 free-electron masses binds it by under 0.01 eV. No positive state was found to be stable in the gap.", "Counting from the valence-band top, the study from r²SCAN's energies, in HSE06's gap of 0.6 eV, has (0/−1) shallow, under 0.01 eV from the valence-band top by a hydrogen-like model.", "At a charge of −1, it has 7 Ru at 2.59 to 2.83 Å and 6 Ge at 3.01 Å, where Ge had 7 Ru at 2.45 to 2.80 Å and 6 Ge at 3.02 Å.", "In DD-RSH-CAM some of the charge is in a band at a charge of 0, so that state is left out.", "These further numbers aren't settled. A state at a charge of 0 isn't counted, since some of the charge is in a band. If it is counted, then by DD-RSH-CAM's own states, at 0 and −1, (0/−1) lies 0.03 eV above the valence-band top. The energy of so spread a hole depends on the cell. At its one k-point, the perfect crystal's highest filled level lies 0.09 eV below the valence-band top, and the hole gains up to 0.05 eV by exchange with itself.", "The remaining notes are on the crystal's structure and ground state.", "Learned potentials relaxed some other structures of this formula and put them higher, and DFT didn't calculate them, so one may still be lower."]}, "run_times": {"this_property": ["Our DFT code, r²SCAN DFPT permittivity and Born charges with their ground state (8 atoms, 432 k-points, 1,024-point k-mesh for the density and further k-points of its own for the field's response): 41 s on 16 vCPUs (AMD EPYC).", "Our DFT code, RPA@r²SCAN dielectric matrix at one q-point with its ground state (8 atoms, 4 k-points, 1,027 empty bands, 150 eV screening cutoff): 8 s on 16 vCPUs (AMD EPYC).", "Our DFT code, DD-RSH-CAM single point (8 atoms, 128 k-points): 25 s on 16 vCPUs (AMD EPYC).", "Our DFT code, DD-RSH-CAM's screened stand-in single point with band energies, 2 runs (8 atoms, 128 k-points): 41 s (bands at 2 k-points) and 2.5 min (bands at 14 k-points) on 16 vCPUs (AMD EPYC).", "Our DFT code, r²SCAN single point (8 atoms, 5×5×5 k-mesh): 4 s on 4 vCPUs (AMD EPYC 9R45).", "Our DFT code, HSE06 single point with band energies, 4 runs (8 atoms, 128 k-points): from 33 s (bands at 2 k-points) to 2.5 min (bands at 15 k-points) on 16 vCPUs (AMD EPYC), summing to 7.3 min.", "Our DFT code, r²SCAN single point with band energies (8 atoms, 250 k-points, bands at 4 k-points): 8 s on 4 vCPUs (AMD EPYC).", "Our DFT code, r²SCAN DFPT permittivity and Born charges with their ground state (8 atoms, 5×5×5 k-mesh): 4.9 min on 4 vCPUs (AMD EPYC).", "Our DFT code, r²SCAN DFPT Γ-point phonons with their ground state (8 atoms, 5×5×5 k-mesh): 17 min on 4 vCPUs (AMD EPYC).", "pydefect, finite-size charge corrections, 6 runs: 2 to 3 s each on 4 vCPUs (AMD EPYC), summing to 13 s.", "Its runs, timed or not, include those on the perfect crystal, and the semilocal search for the defect's structures."]}}